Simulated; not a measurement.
{"formula": "Na5CuO2(OH)2", "space_group": "Pnma", "property": "refractive index and optical absorption", "method": {"name": "r²SCAN by independent particles, moved to HSE06's gap, without excitons, local fields, phonons or spin–orbit coupling", "program": "dft", "known_error": "In our tests on 54 crystals with direct gaps over 1.2 eV, it missed the refractive index measured below the gap by 3% on average, while Abbe numbers were about a quarter too high, and absorption near the edge was often only half the measured."}, "notes": ["The onsets share the error of HSE06's gap. In our tests on 80 compounds of Cu or Ag, HSE06 missed the measured gap by 0.35 eV on average, and was usually too narrow.", "The remaining notes are on the crystal's structure and ground state.", "r²SCAN puts Cu's and Ag's filled d levels too high, so such a compound's gap is typically 0.8 to 1.5 eV too narrow, and can close."], "values": {"refractive_index_at_long_wavelengths": 1.63, "electronic_permittivity": 2.66, "refractive_index_at_589_nm": 1.67, "refractive_index_at_589_nm_by_polarisation": {"along a": 1.67, "along b": 1.68, "along c": 1.67}, "birefringence_at_long_wavelengths": 0.006, "birefringence_at_589_nm": 0.015, "abbe_number": 21, "onset_of_direct_absorption_at_1_per_μm_eV": 4.02, "onset_above_band_gap_eV": 0.69, "onset_of_direct_absorption_at_10_per_μm_eV": 4.53, "direct_absorption_at_589_nm_per_μm": 0, "efficiency_of_an_ideal_solar_cell_0.5_μm_thick_by_direct_absorption_percent": 0.4}, "structure": {"cell": {"a": 5.992, "b": 8.779, "c": 11.879}, "sites": [["Na", "4c", 0.0557, 0.25, 0.0424], ["Na", "4c", 0.4159, 0.25, 0.2295], ["Na", "4c", 0.4243, 0.25, 0.7033], ["Na", "8d", 0.2456, 0.0051, 0.3601], ["Cu", "4c", 0.0023, 0.25, 0.5244], ["O", "4c", 0.195, 0.25, 0.411], ["O", "4c", 0.2701, 0.25, 0.8786], ["O", "8d", 0.133, 0.0473, 0.1728], ["H", "8d", 0.2423, 0.0054, 0.1216]], "relaxed_in": "r²SCAN", "starting_structure": "a measured one from the Crystallography Open Database"}, "ground_state": {"method": "r²SCAN", "program": "dft", "energy_above_hull_meV_per_atom": 0, "magnetic_order": "none"}, "notes_on_the_results": {"notes": ["Every transition is moved up by 1.34 eV, which makes the least direct gap 3.33 eV, as in HSE06. That is also its band gap.", "The transition across r²SCAN's least direct gap, at Γ, is forbidden or nearly so: its Kane energy 2|p|²/m is under 0.01 eV. The first transition at that point whose mean Kane energy is 1 eV or more lies 1.81 eV higher.", "Direct absorption that is under 1 per μm, but can still matter in a thick piece, begins at the least direct gap of 3.33 eV.", "Some polarisation reaches 1 per μm at 3.92 eV, and at 4.21 eV all of them do, a spread of 0.29 eV. By axis, it is first reached at 4.21 eV along a, 3.92 eV along b and 3.98 eV along c.", "Up to 10 eV, the mean ε₂, smoothed by 0.1 eV, has peaks of 0.74 at 4.6 eV, 3.6 at 5.3 eV, 3.1 at 6.3 eV and 1.6 at 8.7 eV."]}, "run_times": {"this_property": ["HSE06 single point with band energies (48 atoms, 16 k-points, bands at 4 k-points): 41 s on 32 vCPUs (AMD EPYC).", "r²SCAN single point with independent-particle optics (48 atoms, 36 k-points, 18-point k-mesh for the optics, 317 bands, k·p interpolation between the k-points): 52 s on 16 vCPUs (AMD EPYC).", "r²SCAN single point with independent-particle optics (48 atoms, 36 k-points, 1 k-point for the optics, 67 empty bands): 27 s on 16 vCPUs (AMD EPYC).", "Together these used 43 vCPU-minutes."]}}